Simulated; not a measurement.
{"formula": "Ba3In2TeO9", "space_group": "Immm", "property": "band gap under pressure", "method": {"name": "r²SCAN, from cells of slightly less and more volume with the shape and atoms relaxed, at 0 K", "program": "dft", "known_error": "In our tests of r²SCAN on nine mostly stiff crystals without moments, the gap's dE/d ln V was on average 1.0 eV from the measured one and its dE/dP 7 meV per GPa, though a soft crystal's error per GPa can be many times that."}, "notes": ["The slopes leave out spin–orbit coupling, which can change them.", "The remaining notes are on the crystal's structure and ground state.", "The gap of an oxide of Zn, Cd, In or tetravalent Sn in r²SCAN is often half the real one."], "values": {"gap_slope_with_pressure_meV_per_GPa": 41.2, "gap_slope_with_log_volume_eV": -5.53, "least_direct_gap_slope_with_log_volume_eV": -5.53, "hydrostatic_bulk_modulus_GPa": 134}, "structure": {"cell": {"a": 5.899, "b": 8.343, "c": 17.714}, "sites": [["Ba", "4g", 0, 0.2367, 0], ["Ba", "8l", 0, 0.2575, 0.3388], ["In", "2b", 0, 0.5, 0.5], ["In", "2c", 0.5, 0.5, 0], ["In", "4i", 0, 0, 0.1688], ["Te", "4j", 0.5, 0, 0.3321], ["O", "4h", 0, 0.2411, 0.5], ["O", "8l", 0, 0.2684, 0.1704], ["O", "8m", 0.2494, 0, 0.0868], ["O", "8m", 0.2647, 0, 0.2551], ["O", "8m", 0.2694, 0, 0.4091]], "relaxed_in": "r²SCAN", "starting_structure": "a guess, made by putting other elements into another crystal's structure, and relaxing or resizing it with learned potentials"}, "ground_state": {"method": "r²SCAN", "program": "dft", "energy_above_hull_meV_per_atom": 0, "band_gap_eV": 1.12, "band_gap_with_spin_orbit_eV": 1.12, "magnetic_order": "none"}, "notes_on_the_results": {"notes": ["With 2% less and more volume (steps of 0.02 in ln V), and the shape and atoms relaxed, the pressure changes by +2.81 and −2.54 GPa, which is a bulk modulus of 134 GPa. Each 1% of volume changes a by 0.33%, b by 0.34% and c by 0.33%.", "The r²SCAN gap changes by +112 meV when squeezed and by −109 meV when stretched, so dE/d ln V is −5.53 eV and dE/dP is 41.2 meV per GPa.", "The gap stays direct, so the least direct gap has nearly the same slope."]}, "run_times": {"this_property": ["r²SCAN relaxation in a fixed cell, 6 runs (30 atoms, 120 k-points): from 27 s (2 steps) to 79 s (6 steps) on 16 vCPUs (Intel Xeon), summing to 4.9 min.", "r²SCAN single point with band energies, 3 runs (30 atoms, 24 k-points, bands at 25 k-points): 13 to 16 s each on 16 vCPUs (Intel Xeon), summing to 43 s.", "Together these used 90 vCPU-minutes."]}}